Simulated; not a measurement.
{"formula": "La5Ni6", "space_group": "Cmmm", "property": "plasma frequency and Fermi velocity", "method": {"name": "r²SCAN", "program": "The DFT code and BoltzTraP2 26.3.1", "known_error": "In our tests on 28 metals, its plasma frequencies missed the measured ones by 13% in the median and were mostly too high, most of all in the magnets Fe and FeSn, at 1.7 and 2.6 times the measured."}, "notes": ["BoltzTraP2 interpolated the bands from 1082 irreducible k-points. The sums over the Fermi surface are at 300 K, without spin–orbit coupling. The plasma frequency is Drude's, unscreened. All electrons are taken to have one mean free path λ, which isn't calculated. Correlations that make electrons heavier are left out."], "structure": {"cell": {"a": 4.201, "b": 28.977, "c": 3.935}, "sites": [["La", "2a", 0, 0, 0], ["La", "4i", 0, 0.3894, 0], ["La", "4j", 0, 0.199, 0.5], ["Ni", "4i", 0, 0.277, 0], ["Ni", "4j", 0, 0.0856, 0.5], ["Ni", "4j", 0, 0.4594, 0.5]], "relaxed_in": "r²SCAN", "starting_structure": "a calculated one from the Alexandria database"}, "values": {"plasma_frequency_eV": 3.18, "rms_fermi_velocity_1e5_m_per_s": 3.08, "resistivity_times_mean_free_path_1e-16_ohm_m2": 16.4, "lowest_plasma_frequency_eV": 2.1, "highest_plasma_frequency_eV": 3.64, "resistivity_times_mean_free_path_along_best_axis_1e-16_ohm_m2": 13.3, "resistivity_times_mean_free_path_along_worst_axis_1e-16_ohm_m2": 31.1}, "ground_state": {"method": "r²SCAN", "program": "dft", "energy_above_hull_meV_per_atom": 9, "magnetic_order": "none"}, "notes_on_the_results": {"notes": ["The plasma frequency is 3.64 eV along a, 3.55 along c and 2.10 along b, with a root mean square of 3.18. On their own k-mesh, these sums have 0.89 states per eV and atom at the Fermi level.", "The resistivity times λ is 13.3 × 10⁻¹⁶ Ω m² along c, 13.3 along a and 31.1 along b, with a harmonic mean of 16.4."]}, "run_times": {"this_property": ["r²SCAN single point with band energies, 8 runs (11 atoms, 192 k-points): from 13 s (bands at 70 k-points) to 39 s (bands at 410 k-points) on 16 vCPUs (AMD EPYC), summing to 3.9 min.", "BoltzTraP2, band interpolation and Boltzmann transport, 4 runs (11 atoms, 9 bands): from 3 s (70 irreducible k-points) to 9 s (1,082 irreducible k-points) on 4 vCPUs (AMD EPYC), summing to 19 s.", "Together these used 64 vCPU-minutes."]}}